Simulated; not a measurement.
{"formula": "K3Cu2PuCl9", "space_group": "C2/m", "property": "relaxed structure and formation energy", "method": {"name": "r²SCAN+rVV10", "program": "dft", "known_error": "On compounds of Pa to Cm in our tests, with or without rVV10, it missed over 50 measured formation enthalpies by 0.07 to 0.08 eV per atom and 147 volumes by 2.2% on average."}, "notes": ["A learned potential took the relaxation's first steps, and DFT finished it. No distortion of lower symmetry was looked for, except any that an order of spins or orbitals brings, so the crystal may be unstable against one.", "The values with spin–orbit coupling rest on a further run, with no atom moved and the spins started along c. All the others leave it out. With Pa to Cm we haven't tested the coupling's effect on the formation energy against measurement, and it can differ much between functionals and between programs.", "The hull is built from a list of measured and predicted phases of these elements, in the same method. Most of those were relaxed by a learned potential and then loosely by DFT, which in a few left the potential's cell as it was.", "In our tests the cohesive energies of 22 transition metals missed by 0.4 eV per atom on average, and a compound carries its elements' errors in proportion.", "In our tests the cohesive energies of Th to Cm missed by up to 1 eV per atom.", "The density takes Pu's mass number as 244.", "A label such as K1 counts that element's sites, in the structure's order.", "The formation energy is relative to bcc K, fcc Cu, distorted δ-Pu (not its usual form, antiferromagnetic in r²SCAN+rVV10, unlike the real metal) and Cl₂ molecules.", "Our list of phases has no other structure of this formula, so none was compared.", "r²SCAN binds monovalent Cu in halides too weakly against divalent Cu and the metal, by 0.3 to 0.5 eV for each Cu atom in our tests against measurement. So it makes the real CuCl, CuBr and CuI unstable, and halides with less Cu too stable.", "A partly filled 5f shell has several states in r²SCAN, and a calculation can end in one that is up to 0.1 eV per atom above the lowest, with another gap and another ranking of the magnetic orders. An order of the 5f electrons can distort a crystal far more here than it really does: in our tests it strained a cubic one by 3.5%.", "The moments on plutonium are the spins alone, without the orbital moment, which opposes the spin and is usually as large or larger. The real moments on plutonium, and their order, may be quite different, or they may vanish. With five 5f electrons plutonium's real moment is about 1 μB at most, and with six it is zero, so a larger spin here doesn't mean a larger real moment.", "Plutonium has no stable isotope, so this crystal is radioactive.", "Without a U, r²SCAN+rVV10 can turn an insulating oxide or halide with moments into a metal.", "r²SCAN+rVV10 can give a metal moments that are too large, or that the real one lacks, and can choose the wrong order."], "caution": "Some of these results are doubtful; see the notes after them.", "structure": {"cell": {"a": 12.513, "b": 6.884, "c": 8.962, "beta": 92.78}, "sites": [["K", "2a", 0, 0, 0], ["K", "4i", 0.3311, 0, 0.72], ["Cu", "4i", 0.3356, 0, 0.1411], ["Pu", "2c", 0, 0, 0.5], ["Cl", "2b", 0, 0.5, 0], ["Cl", "4e", 0.25, 0.25, 0], ["Cl", "4i", 0.1463, 0, 0.2981], ["Cl", "8j", 0.1057, 0.2633, 0.6667]], "relaxed_in": "r²SCAN+rVV10", "before_relaxation": {"source": "a calculated one from the Alexandria database", "space_group": "P-3m1", "cell": {"a": 7.184, "c": 8.995}, "sites": [["K", "1a", 0, 0, 0], ["K", "2d", "1/3", "2/3", 0.2796], ["Cu", "2d", "1/3", "2/3", 0.8591], ["Pu", "1b", 0, 0, 0.5], ["Cl", "3e", 0.5, 0, 0], ["Cl", "6i", 0.1711, 0.8289, 0.6751]]}}, "values": {"formation_energy_eV_per_atom": -1.814, "energy_above_hull_meV_per_atom": 58, "cohesive_energy_eV_per_atom": 3.58, "band_gap_eV": 0.0, "states_at_fermi_level_per_eV_per_atom": 0.23, "unenhanced_sommerfeld_coefficient_mJ_per_K2_per_mol_of_atoms": 0.55, "density_g_per_cm3": 3.48, "volume_Å3_per_atom": 25.7, "magnetic_order": "ferrimagnetic", "kind_of_order_is_decided_in_this_method": true, "net_moment_μB_per_formula_unit": 4.0, "formation_energy_with_spin_orbit_eV_per_atom": -1.811, "band_gap_with_spin_orbit_eV": 0.0, "states_at_fermi_level_with_spin_orbit_per_eV_per_atom": 0.31, "dimensions_of_bonding": 3, "is_polar": false, "nearest_neighbours_Å": {"Cu–Cl": 2.36, "Pu–Cl": 2.64, "K–Cl": 3.16}, "neighbours": {"K1": "12 Cl at 3.16 to 3.79 Å [KCl₁₂ cuboctahedron]", "K2": "11 Cl at 3.20 to 3.94 Å and 1 Cu at 3.77 Å [1 more Cl at 4.33 Å]", "Cu": "6 Cl (5 at 2.36 to 2.47 and 1 at 2.81 Å) [CuCl₆ octahedron, uneven bonds, angles 83 to 98°]", "Pu": "6 Cl (2 at 2.64 and 4 at 2.66 Å) [PuCl₆ octahedron, angles 86 to 94°]", "Cl1 and Cl2": "2 Cu at 2.36 to 2.47 Å (180° apart) and 4 K at 3.20 to 3.57 Å", "Cl3": "1 Pu at 2.64 Å, 1 Cu at 2.81 Å and 3 K (1 at 3.16 and 2 at 3.46 Å)", "Cl4": "1 Cu at 2.46 Å, 1 Pu at 2.66 Å and 4 K (1 at 3.37 and 3 at 3.79 to 3.94 Å)"}, "lowest_mixture_of_other_formulas": [{"formula": "K2PuCl5", "space_group": "Pnma", "share_of_atoms": 0.533, "formation_energy_eV_per_atom": -2.459, "structure_is_from": "the Materials Project"}, {"formula": "K2Cu2Cl5", "space_group": "Ima2", "share_of_atoms": 0.2, "formation_energy_eV_per_atom": -1.447, "structure_is_from": "Alexandria"}, {"formula": "Cu3Cl4", "space_group": "I-42m", "share_of_atoms": 0.156, "formation_energy_eV_per_atom": -0.725, "structure_is_from": "OQMD"}, {"formula": "KCuCl3", "space_group": "P2_1/c", "share_of_atoms": 0.111, "formation_energy_eV_per_atom": -1.425, "structure_is_from": "the Materials Project"}], "energy_above_that_mixture_meV_per_atom": 58}, "notes_on_the_results": {"notes": ["The states at the Fermi level are averaged over about 0.1 eV. Its bands overlap so little that this average may be what gives it most of them, so they and the Sommerfeld coefficient are only rough.", "The crystal's relaxation began in space group P-3m1 with 15 atoms in the primitive cell, and didn't keep that symmetry.", "Through its 6 Cl, Cu shares corners with 3 Cu (Cu–Cl–Cu 180°) and 3 Pu. Through its 6 Cl, Pu shares corners with 6 Cu. That count leaves out K.", "Any gap is under 0.05 eV, as the valence and conduction bands touch or nearly do. They are at most 0.01 eV apart. r²SCAN puts the filled 5f levels of plutonium too high and the empty ones too low, which can close a gap, and then makes its magnetic order unreliable.", "With spin–orbit coupling any gap is at most 0.02 eV."]}, "run_times": {"relaxation_and_ground_state": ["The learned potential PET-OMat, first guess at the structure, which DFT may not use (15 atoms): 8 s on 4 vCPUs (AMD EPYC).", "r²SCAN+rVV10 single point, 4 runs (15 atoms, spin-polarised): from 53 s (36 k-points, light settings) to 1.7 min (36 k-points) on 4 vCPUs (Intel Xeon), summing to 4.8 min.", "r²SCAN+rVV10 single point, 14 runs (spin-polarised): from 26 s (15 atoms, 36 k-points, light settings) to 5.5 min (30 atoms, 144 k-points) on 16 vCPUs, summing to 22 min.", "r²SCAN+rVV10 relaxation, 4 runs (spin-polarised): from 48 s (15 atoms, 288 k-points, 2 steps) to 22 min (30 atoms, 60 k-points, 15 steps) on 16 vCPUs, summing to 38 min.", "r²SCAN+rVV10 single point with band energies, 4 runs (15 atoms, 240 k-points, spin-polarised): from 53 s (bands at 56 k-points) to 3.4 min (bands at 39 k-points) on 16 vCPUs, summing to 8.8 min.", "r²SCAN+rVV10 single point with density of states (15 atoms, 64 k-points, 512-point k-mesh for the density of states, spin-polarised): 2.1 min on 16 vCPUs (Intel Xeon).", "r²SCAN+rVV10+SOC single point with density of states (15 atoms, 64 k-points, 512-point k-mesh for the density of states): 19 min on 16 vCPUs (Intel Xeon).", "r²SCAN+rVV10+SOC single point with band energies (15 atoms, 64 k-points, bands at 16 k-points): 8.1 min on 16 vCPUs (Intel Xeon).", "Together these used 26 vCPU-hours."]}}